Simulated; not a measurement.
{"formula": "Sc3Ni3Zn8", "space_group": "Immm", "property": "optical response and colour of a metal", "method": {"name": "r²SCAN", "program": "dft", "known_error": "In our tests on 21 metals, its reflectance near 633 nm missed the measured one by 4 percentage points in the median, but by 19 to 28 in copper, TiN and AuAl₂, and in an earlier test by 38 in VN."}, "notes": ["The spectrum is that of independent particles, without local fields or spin–orbit coupling. The free electrons' damping isn't calculated, but taken as 0.1 eV. The transitions between bands are smeared by 0.1 eV, and their lifetimes, which would smooth peaks and dips, are left out.", "A reflectance is a flat surface's at normal incidence, and the colour is that of its mirror reflection in daylight. They and ε are means over polarisations. The film is free-standing and has that mean ε, and the sunlight is AM1.5G. The sphere is far smaller than the wavelength, and a value for a range is a mean over photon energy.", "The lowest plasmon is taken as the first energy at which ε₁ rises through zero with an ε₂ under 2, or under 5 if that zero is sharp. The strongest peak of energy loss can lie far higher. Over 8 eV ε₁ often grazes zero, so the plasmon can be many eV wide, and another zero could have counted. Its energy hasn't been tested against measurement."], "structure": {"cell": {"a": 4.099, "b": 8.789, "c": 11.737}, "sites": [["Sc", "2a", 0, 0, 0], ["Sc", "4i", 0, 0, 0.3195], ["Ni", "2d", 0.5, 0, 0.5], ["Ni", "4h", 0, 0.1876, 0.5], ["Zn", "8l", 0, 0.2816, 0.1201], ["Zn", "8l", 0, 0.361, 0.3344]], "relaxed_in": "r²SCAN", "starting_structure": "a calculated one from the Alexandria database"}, "values": {"unscreened_plasma_energy_of_free_electrons_eV": 3.82, "least_unscreened_plasma_energy_over_polarisations_eV": 2.95, "polarisation_of_plasmon_and_onset": "along a", "lowest_plasmon_eV": 13.65, "interband_onset_eV": null, "reflectance_percent": {"450 nm": 53, "550 nm": 61, "633 nm": 66, "650 nm": 67}, "permittivity_at_633_nm": {"ε1": -11, "ε2": 17}, "interband_ε2": {"0.5 eV": 104, "0.75 eV": 68, "1 eV": 44, "1.25 eV": 33, "1.5 eV": 27, "2 eV": 16, "3 eV": 9.4, "5 eV": 7.7}, "plasmonic_quality_−ε1/ε2_at_633_nm": 0.64, "colour_CIELAB": {"L*": 83, "a*": 0, "b*": 8, "C*": 8}, "sunlight_absorbed_by_an_opaque_piece_percent": 33, "daylight_through_a_10_nm_film_percent": 28, "width_of_hyperbolic_range_eV": 0.0, "absorption_of_a_small_sphere_in_water_um2_per_um3": {"400 to 700 nm": 21, "700 to 1350 nm": 4.1}, "mean_interband_ε2_from_800_to_2500_nm": 51}, "ground_state": {"method": "r²SCAN", "program": "dft", "energy_above_hull_meV_per_atom": 52, "magnetic_order": "none"}, "notes_on_the_results": {"notes": ["The free electrons' plasma energy is 3.82 eV (4.6 along a, 3.0 along b and 3.7 along c). The plasmon is given for light polarised along a, where the crystal conducts best. That polarisation's ε₁ first rises through zero at 3.19 eV, but with an ε₂ of 9.1 that is too damped to count as a plasmon. The lowest zero that is sharp, or has little loss, is the plasmon at 13.65 eV.", "For light polarised along a, the ε₂ of the transitions between bands is already over 1 at 0.3 eV, the lowest energy that is looked at, so no onset is given. A clear window, in which it stays under 1 just above the plasmon, is looked for only where the plasmon lies under 5 eV.", "At 633 nm, depending on the polarisation, it reflects 65% along a, 66% along b and 68% along c, a contrast of 3 points.", "The absorption of a small sphere of it in water has no strong, clear peak between 0.5 and 5 eV, but rises to 66 μm² per μm³ by 5 eV. The sphere's plasmon needs ε₁ near −3.5 and a small ε₂.", "From 4.60 eV to 4.85 eV, ε₁ is negative for one polarisation and positive for another, and that is the widest of several such stretches. But to count as hyperbolic it has to be larger in size than ε₂ in both, and no such range is 0.05 eV wide. Within that stretch it comes nearest at 4.72 eV, where ε is 0.32 + 7.3i along a, −4.8 + 7.8i along b and −1.6 + 7.9i along c."]}, "run_times": {"this_property": ["r²SCAN single point with independent-particle optics (14 atoms, 288 k-points, 144-point k-mesh for the optics, 189 bands, k·p interpolation between the k-points): 1.9 min on 4 vCPUs (AMD EPYC)."]}}